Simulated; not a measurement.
{"formula": "BaZnF4", "space_group": "Cmc2_1", "property": "formation and cohesive energy", "units": {"formation energy": "eV per atom", "cohesive energy": "eV per atom"}, "notes": ["The measured volume is a single paper's, mostly at room temperature, and other papers' can differ from it by 1 or 2%.", "These energies are for 0 K, without zero-point motion, and without spin–orbit coupling unless their method names it.", "The starting structure is a measured one from the Crystallography Open Database, with 12 atoms in the primitive cell.", "A method without structure_from relaxed the crystal itself. Its time sums all of its runs on this crystal, with any search of magnetic orders. A method with structure_from starts from that ground state, whose runs its time leaves out, and so does one with relaxed_again_from, which then relaxes the crystal by its own method. Runs on elements and free atoms, which many crystals share, are mostly left out too. Machines differ, so like runs' times can differ severalfold. K-points are counted before symmetry."], "calculated": {"the local density approximation": [{"method": "LDA", "program": "our DFT code", "notes": ["Its PAW files were made for PBE, and in tests two programs' LDA formation energies typically differed by 0.01 eV per atom, and by 0.02 in oxides."], "values": {"formation energy": -3.33}, "volume_above_measured_percent": -6.9, "vCPU_hours": 0.059, "longest_run": "Our DFT code, LDA relaxation (12 atoms, 48 k-points, 8 steps): 20 s on 4 vCPUs (AMD EPYC)"}], "GGAs": [{"method": "BLYP", "program": "our DFT code", "values": {"formation energy": -3.215}, "volume_above_measured_percent": 8.5, "vCPU_hours": 0.17, "longest_run": "Our DFT code, BLYP relaxation (12 atoms, 48 k-points, 13 steps): 1.8 min on 4 vCPUs (Intel Xeon)"}, {"method": "PBE", "program": "our DFT code", "values": {"formation energy": -3.1}, "volume_above_measured_percent": 4.9, "vCPU_hours": 0.12, "longest_run": "Our DFT code, PBE relaxation (12 atoms, 48 k-points, 8 steps): 63 s on 4 vCPUs (Intel Xeon)"}, {"method": "PBEsol", "program": "our DFT code", "values": {"formation energy": -3.113}, "volume_above_measured_percent": -1.2, "vCPU_hours": 0.082, "longest_run": "Our DFT code, PBEsol single point (12 atoms, 48 k-points, spin-polarised): 27 s on 4 vCPUs (Intel Xeon)"}, {"method": "revPBE", "program": "our DFT code", "values": {"formation energy": -2.993}, "volume_above_measured_percent": 9.9, "vCPU_hours": 0.08, "longest_run": "Our DFT code, revPBE relaxation (12 atoms, 48 k-points, 11 steps): 34 s on 4 vCPUs (AMD EPYC)"}, {"method": "RPBE", "program": "our DFT code", "values": {"formation energy": -3.005}, "volume_above_measured_percent": 11.4, "vCPU_hours": 0.084, "longest_run": "Our DFT code, RPBE relaxation (12 atoms, 48 k-points, 11 steps): 34 s on 4 vCPUs (AMD EPYC)"}], "GGAs with dispersion forces": [{"method": "BEEF-vdW", "program": "VASP 6.6.1", "values": {"formation energy": -3.251}, "volume_above_measured_percent": 7.5}, {"method": "optB86b-vdW", "program": "VASP 6.6.1", "values": {"formation energy": -3.25}, "volume_above_measured_percent": -0.2}, {"method": "optB88-vdW", "program": "VASP 6.6.1", "values": {"formation energy": -3.322}, "volume_above_measured_percent": 0.5}, {"method": "PBE+D3", "program": "our DFT code", "values": {"formation energy": -3.133}, "volume_above_measured_percent": 2.2, "vCPU_hours": 0.11, "longest_run": "Our DFT code, PBE+D3 relaxation (12 atoms, 48 k-points, 8 steps): 61 s on 4 vCPUs (Intel Xeon)"}, {"method": "rev-vdW-DF2", "program": "VASP 6.6.1", "values": {"formation energy": -3.231}, "volume_above_measured_percent": 0.5}, {"method": "revPBE+D3", "program": "our DFT code", "values": {"formation energy": -3.049}, "volume_above_measured_percent": 4.7, "vCPU_hours": 0.07, "longest_run": "Our DFT code, revPBE+D3 relaxation (12 atoms, 48 k-points, 8 steps): 25 s on 4 vCPUs (AMD EPYC)"}, {"method": "rVV10", "program": "VASP 6.6.1", "values": {"formation energy": -3.264}, "volume_above_measured_percent": 1.8}, {"method": "vdW-DF-cx", "program": "VASP 6.6.1", "values": {"formation energy": -3.18}, "volume_above_measured_percent": -0.8}, {"method": "vdW-DF2", "program": "VASP 6.6.1", "values": {"formation energy": -3.395}, "volume_above_measured_percent": 7.5}, {"method": "vdW-DF3-opt2", "program": "VASP 6.6.1", "values": {"formation energy": -3.259}, "volume_above_measured_percent": -0.5}], "meta-GGAs": [{"method": "LAK", "program": "VASP 6.6.1", "values": {"formation energy": -3.545}, "volume_above_measured_percent": 0.7}, {"method": "MS2", "program": "VASP 6.6.1", "values": {"formation energy": -3.078}, "volume_above_measured_percent": -0.7}, {"method": "revTPSS", "program": "VASP 6.6.1", "notes": ["In our tests this functional took one or more elements, which it isn't run on, to energies that seem too low by over 0.1 eV per atom. A compound could do the same."], "values": {"formation energy": -3.056}, "volume_above_measured_percent": 1.6}, {"method": "r²SCAN", "program": "our DFT code", "values": {"formation energy": -3.408, "cohesive energy": 4.58}, "volume_above_measured_percent": -0.8, "vCPU_hours": 0.096, "longest_run": "Our DFT code, r²SCAN relaxation (12 atoms, 48 k-points, 7 steps): 30 s on 4 vCPUs (AMD EPYC)"}, {"method": "r²SCAN", "program": "VASP 6.6.1", "values": {"formation energy": -3.415, "cohesive energy": 4.55}, "volume_above_measured_percent": -0.7}, {"method": "r²SCAN+D3", "program": "our DFT code", "values": {"formation energy": -3.426}, "volume_above_measured_percent": -2.0, "vCPU_hours": 0.1, "longest_run": "Our DFT code, r²SCAN+D3 relaxation (12 atoms, 48 k-points, 7 steps): 31 s on 4 vCPUs (AMD EPYC)"}, {"method": "r²SCAN+D4", "program": "our DFT code", "values": {"formation energy": -3.431}, "volume_above_measured_percent": -1.6, "vCPU_hours": 0.094, "longest_run": "Our DFT code, r²SCAN+D4 relaxation (12 atoms, 48 k-points, 7 steps): 29 s on 4 vCPUs (AMD EPYC)"}, {"method": "r²SCAN+rVV10", "program": "our DFT code", "values": {"formation energy": -3.449, "cohesive energy": 4.69}, "volume_above_measured_percent": -3.0, "vCPU_hours": 0.18, "longest_run": "Our DFT code, r²SCAN+rVV10 relaxation (12 atoms, 48 k-points, 8 steps): 60 s on 4 vCPUs (AMD EPYC)"}, {"method": "SCAN", "program": "VASP 6.6.1", "values": {"formation energy": -3.412}, "volume_above_measured_percent": -1.9}], "hybrid functionals": [{"method": "B3LYP", "program": "our DFT code", "values": {"formation energy": -3.408}, "volume_above_measured_percent": 4.8, "vCPU_hours": 0.88, "longest_run": "Our DFT code, B3LYP relaxation (12 atoms, 36 k-points, 8 steps): 2.4 min on 16 vCPUs (AMD EPYC)"}, {"method": "HSE06", "program": "our DFT code", "values": {"formation energy": -3.28}, "volume_above_measured_percent": 2.0, "vCPU_hours": 1.1, "longest_run": "Our DFT code, HSE06 relaxation (12 atoms, 36 k-points, 8 steps): 3.3 min on 16 vCPUs (Intel Xeon)"}, {"method": "HSE06+D3", "program": "our DFT code", "values": {"formation energy": -3.318}, "volume_above_measured_percent": -1.3, "vCPU_hours": 1.9, "longest_run": "Our DFT code, HSE06+D3 relaxation (12 atoms, 36 k-points, 7 steps): 6.0 min on 16 vCPUs (AMD EPYC)"}, {"method": "HSEsol", "program": "our DFT code", "values": {"formation energy": -3.305}, "volume_above_measured_percent": -2.5, "vCPU_hours": 1.2, "longest_run": "Our DFT code, HSEsol relaxation (12 atoms, 36 k-points, 8 steps): 2.4 min on 16 vCPUs (AMD EPYC)"}, {"method": "PBE0", "program": "our DFT code", "values": {"formation energy": -3.297}, "volume_above_measured_percent": 1.8, "vCPU_hours": 0.84, "longest_run": "Our DFT code, PBE0 relaxation (12 atoms, 36 k-points, 7 steps): 2.3 min on 16 vCPUs (AMD EPYC)"}, {"method": "r²SCAN0", "program": "our DFT code", "values": {"formation energy": -3.525}, "volume_above_measured_percent": -1.8, "vCPU_hours": 0.79, "longest_run": "Our DFT code, r²SCAN0 relaxation (12 atoms, 36 k-points, 7 steps): 2.1 min on 16 vCPUs (AMD EPYC)"}, {"method": "r²SCANh", "program": "our DFT code", "values": {"formation energy": -3.456}, "volume_above_measured_percent": -1.2, "vCPU_hours": 0.54, "longest_run": "Our DFT code, r²SCANh relaxation (12 atoms, 36 k-points, 4 steps): 65 s on 16 vCPUs (AMD EPYC)"}]}, "without_a_value": [{"methods": ["AM05 in VASP"], "why": "It ran, and gave no value of this that we count. Its report says: Elemental F couldn't be calculated in AM05, so there is no formation energy."}, {"methods": ["OFR2 in VASP"], "why": "Our set-up doesn't run it."}]}